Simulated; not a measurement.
{"formula": "FeAsO4", "space_group": "P2_1/c", "property": "shifts of the vibrations at Γ with pressure", "method": {"name": "harmonic modes at Γ, from force constants by displacements in r²SCAN+U, in cells with 2% less and more volume, with the shape and atoms relaxed, in the same magnetic order", "program": "The DFT code, with our own scripts for the modes and their slopes", "known_error": "We haven't tested a magnet's slopes against measurement, but in 14 insulators without moments, half of 62 measured slopes, all under 10 cm⁻¹ per GPa, were met within 0.4."}, "notes": ["A Grüneisen parameter is −d ln ν/d ln V, and a slope is that times the frequency over the bulk modulus, both at zero pressure and 0 K.", "In our tests, two codes' Grüneisen parameters differed by up to 0.15 for lines above 170 cm⁻¹, and mostly by up to 0.4 for those from 90 to 150, and none under 90 was compared. For a line near 90 cm⁻¹ that pressure softens fast, they were −5.9 and −4.4.", "Polar modes are taken at their transverse frequencies.", "The cell's angles change too, so the axes' changes needn't add up to the volume's.", "The remaining notes are on the crystal's structure and ground state.", "In our tests on oxides, the gap in r²SCAN with a U missed measured ones by 0.5 eV on average, and was about as often too wide as too narrow.", "r²SCAN+U can choose the wrong magnetic order, or give one to a crystal that really has none."], "caution": "The crystal's structure or ground state is in some doubt; see the notes after the results.", "values": {"highest_mode_slope_cm-1_per_GPa": 3.9, "highest_mode_gruneisen_parameter": 0.32, "least_gruneisen_parameter_of_modes_from_50_cm-1": -2.4, "modes": [{"frequency_cm-1": 85, "symmetry": "Ag", "allowed_in": "Raman", "gruneisen_parameter": -0.1, "slope_cm-1_per_GPa": -0.2, "kinetic_energy_and_motion": "O 60%, As 36%; shifts AsO₄ groups"}, {"frequency_cm-1": 100, "symmetry": "Ag", "allowed_in": "Raman", "gruneisen_parameter": 0.1, "slope_cm-1_per_GPa": 0.1, "kinetic_energy_and_motion": "O 45%, As 28%, Fe 27%"}, {"frequency_cm-1": 103, "symmetry": "Bg", "allowed_in": "Raman", "gruneisen_parameter": 0.0, "slope_cm-1_per_GPa": 0.0, "kinetic_energy_and_motion": "O 52%, As 29%, Fe 19%"}, {"frequency_cm-1": 121, "symmetry": "Au", "allowed_in": "infrared", "gruneisen_parameter": 0.0, "slope_cm-1_per_GPa": 0.1, "kinetic_energy_and_motion": "O 37%, Fe 31%, As 31%"}, {"frequency_cm-1": 127, "symmetry": "Bg", "allowed_in": "Raman", "gruneisen_parameter": 0.4, "slope_cm-1_per_GPa": 0.7, "kinetic_energy_and_motion": "O 57%, As 34%"}, {"frequency_cm-1": 131, "symmetry": "Bu", "allowed_in": "infrared", "gruneisen_parameter": -2.4, "slope_cm-1_per_GPa": -4.0, "kinetic_energy_and_motion": "O 64%, Fe 19%, As 18%"}, {"frequency_cm-1": 137, "symmetry": "Bu", "allowed_in": "infrared", "gruneisen_parameter": -0.3, "slope_cm-1_per_GPa": -0.6, "kinetic_energy_and_motion": "O 65%, As 27%"}, {"frequency_cm-1": 142, "symmetry": "Ag", "allowed_in": "Raman", "gruneisen_parameter": 0.9, "slope_cm-1_per_GPa": 1.6, "kinetic_energy_and_motion": "O 43%, Fe 40%, As 17%"}, {"frequency_cm-1": 144, "symmetry": "Bg", "allowed_in": "Raman", "gruneisen_parameter": 0.6, "slope_cm-1_per_GPa": 1.0, "kinetic_energy_and_motion": "O 62%, As 25%"}, {"frequency_cm-1": 150, "symmetry": "Ag", "allowed_in": "Raman", "gruneisen_parameter": 1.3, "slope_cm-1_per_GPa": 2.5, "kinetic_energy_and_motion": "O 65%, As 21%"}, {"frequency_cm-1": 152, "symmetry": "Au", "allowed_in": "infrared", "gruneisen_parameter": 1.5, "slope_cm-1_per_GPa": 2.9, "kinetic_energy_and_motion": "As 46%, O 37%, Fe 18%; shifts AsO₄ groups"}, {"frequency_cm-1": 165, "symmetry": "Bg", "allowed_in": "Raman", "gruneisen_parameter": 0.0, "slope_cm-1_per_GPa": 0.1, "kinetic_energy_and_motion": "O 52%, Fe 27%, As 21%"}, {"frequency_cm-1": 174, "symmetry": "Au", "allowed_in": "infrared", "gruneisen_parameter": 0.11, "slope_cm-1_per_GPa": 0.2, "kinetic_energy_and_motion": "O 63%, Fe 36%"}, {"frequency_cm-1": 181, "symmetry": "Ag", "allowed_in": "Raman", "gruneisen_parameter": 0.09, "slope_cm-1_per_GPa": 0.2, "kinetic_energy_and_motion": "O 45%, As 34%, Fe 21%"}, {"frequency_cm-1": 197, "symmetry": "Au", "allowed_in": "infrared", "gruneisen_parameter": -0.81, "slope_cm-1_per_GPa": -2.0, "kinetic_energy_and_motion": "O 78%; turns AsO₄ groups"}, {"frequency_cm-1": 205, "symmetry": "Bg", "allowed_in": "Raman", "gruneisen_parameter": 0.89, "slope_cm-1_per_GPa": 2.4, "kinetic_energy_and_motion": "O 35%, Fe 34%, As 31%; shifts AsO₄ groups"}, {"frequency_cm-1": 206, "symmetry": "Au", "allowed_in": "infrared", "gruneisen_parameter": 0.34, "slope_cm-1_per_GPa": 0.9, "kinetic_energy_and_motion": "O 50%, Fe 29%, As 21%"}, {"frequency_cm-1": 208, "symmetry": "Bu", "allowed_in": "infrared", "gruneisen_parameter": 0.01, "slope_cm-1_per_GPa": 0.0, "kinetic_energy_and_motion": "O 79%, Fe 16%; turns AsO₄ groups"}, {"frequency_cm-1": 216, "symmetry": "Ag", "allowed_in": "Raman", "gruneisen_parameter": 0.58, "slope_cm-1_per_GPa": 1.6, "kinetic_energy_and_motion": "O 72%, As 22%"}, {"frequency_cm-1": 228, "symmetry": "Bg", "allowed_in": "Raman", "gruneisen_parameter": 0.25, "slope_cm-1_per_GPa": 0.7, "kinetic_energy_and_motion": "O 68%, Fe 22%"}, {"frequency_cm-1": 230, "symmetry": "Bu", "allowed_in": "infrared", "gruneisen_parameter": 0.28, "slope_cm-1_per_GPa": 0.8, "kinetic_energy_and_motion": "O 80%, Fe 17%"}, {"frequency_cm-1": 231, "symmetry": "Bg", "allowed_in": "Raman", "gruneisen_parameter": 0.43, "slope_cm-1_per_GPa": 1.3, "kinetic_energy_and_motion": "O 64%, Fe 34%"}, {"frequency_cm-1": 242, "symmetry": "Ag", "allowed_in": "Raman", "gruneisen_parameter": 0.51, "slope_cm-1_per_GPa": 1.6, "kinetic_energy_and_motion": "O 57%, Fe 40%"}, {"frequency_cm-1": 243, "symmetry": "Bu", "allowed_in": "infrared", "gruneisen_parameter": 0.76, "slope_cm-1_per_GPa": 2.4, "kinetic_energy_and_motion": "O 50%, Fe 39%"}, {"frequency_cm-1": 247, "symmetry": "Au", "allowed_in": "infrared", "gruneisen_parameter": -0.21, "slope_cm-1_per_GPa": -0.7, "kinetic_energy_and_motion": "O 62%, Fe 36%"}, {"frequency_cm-1": 253, "symmetry": "Au", "allowed_in": "infrared", "gruneisen_parameter": 0.7, "slope_cm-1_per_GPa": 2.3, "kinetic_energy_and_motion": "O 76%, Fe 17%"}, {"frequency_cm-1": 262, "symmetry": "Ag", "allowed_in": "Raman", "gruneisen_parameter": 1.13, "slope_cm-1_per_GPa": 3.8, "kinetic_energy_and_motion": "Fe 62%, O 35%"}, {"frequency_cm-1": 271, "symmetry": "Bu", "allowed_in": "infrared", "gruneisen_parameter": 0.6, "slope_cm-1_per_GPa": 2.1, "kinetic_energy_and_motion": "O 57%, Fe 32%"}, {"frequency_cm-1": 274, "symmetry": "Au", "allowed_in": "infrared", "gruneisen_parameter": 0.56, "slope_cm-1_per_GPa": 2.0, "kinetic_energy_and_motion": "O 74%"}, {"frequency_cm-1": 292, "symmetry": "Bg", "allowed_in": "Raman", "gruneisen_parameter": 0.61, "slope_cm-1_per_GPa": 2.3, "kinetic_energy_and_motion": "Fe 48%, O 36%, As 16%"}, {"frequency_cm-1": 308, "symmetry": "Bg", "allowed_in": "Raman", "gruneisen_parameter": -0.13, "slope_cm-1_per_GPa": -0.5, "kinetic_energy_and_motion": "O 73%; bends AsO₄ groups"}, {"frequency_cm-1": 329, "symmetry": "Ag", "allowed_in": "Raman", "gruneisen_parameter": 0.02, "slope_cm-1_per_GPa": 0.1, "kinetic_energy_and_motion": "O 72%, As 16%; bends AsO₄ groups"}, {"frequency_cm-1": 342, "symmetry": "Bu", "allowed_in": "infrared", "gruneisen_parameter": 0.06, "slope_cm-1_per_GPa": 0.2, "kinetic_energy_and_motion": "O 71%, As 26%; bends AsO₄ groups"}, {"frequency_cm-1": 345, "symmetry": "Ag", "allowed_in": "Raman", "gruneisen_parameter": -0.03, "slope_cm-1_per_GPa": -0.1, "kinetic_energy_and_motion": "O 63%, As 22%, Fe 16%; bends AsO₄ groups"}, {"frequency_cm-1": 347, "symmetry": "Au", "allowed_in": "infrared", "gruneisen_parameter": 0.15, "slope_cm-1_per_GPa": 0.7, "kinetic_energy_and_motion": "O 70%, As 22%; bends AsO₄ groups"}, {"frequency_cm-1": 364, "symmetry": "Bg", "allowed_in": "Raman", "gruneisen_parameter": 0.3, "slope_cm-1_per_GPa": 1.4, "kinetic_energy_and_motion": "O 55%, Fe 23%, As 22%; bends AsO₄ groups"}, {"frequency_cm-1": 364, "symmetry": "Bu", "allowed_in": "infrared", "gruneisen_parameter": 0.32, "slope_cm-1_per_GPa": 1.5, "kinetic_energy_and_motion": "O 53%, As 31%, Fe 16%; bends AsO₄ groups"}, {"frequency_cm-1": 380, "symmetry": "Bu", "allowed_in": "infrared", "gruneisen_parameter": 1.16, "slope_cm-1_per_GPa": 5.7, "kinetic_energy_and_motion": "Fe 48%, O 48%"}, {"frequency_cm-1": 382, "symmetry": "Ag", "allowed_in": "Raman", "gruneisen_parameter": 1.26, "slope_cm-1_per_GPa": 6.2, "kinetic_energy_and_motion": "O 81%, Fe 16%"}, {"frequency_cm-1": 392, "symmetry": "Bg", "allowed_in": "Raman", "gruneisen_parameter": 1.41, "slope_cm-1_per_GPa": 7.1, "kinetic_energy_and_motion": "O 82%"}, {"frequency_cm-1": 414, "symmetry": "Bu", "allowed_in": "infrared", "gruneisen_parameter": 0.74, "slope_cm-1_per_GPa": 3.9, "kinetic_energy_and_motion": "O 71%, As 23%; bends AsO₄ groups"}, {"frequency_cm-1": 418, "symmetry": "Au", "allowed_in": "infrared", "gruneisen_parameter": 1.23, "slope_cm-1_per_GPa": 6.6, "kinetic_energy_and_motion": "O 51%, Fe 33%, As 16%; stretches Fe–O"}, {"frequency_cm-1": 431, "symmetry": "Au", "allowed_in": "infrared", "gruneisen_parameter": 0.72, "slope_cm-1_per_GPa": 4.0, "kinetic_energy_and_motion": "O 65%, As 21%; bends AsO₄ groups"}, {"frequency_cm-1": 437, "symmetry": "Au", "allowed_in": "infrared", "gruneisen_parameter": 0.74, "slope_cm-1_per_GPa": 4.2, "kinetic_energy_and_motion": "O 66%, As 25%; bends AsO₄ groups"}, {"frequency_cm-1": 438, "symmetry": "Ag", "allowed_in": "Raman", "gruneisen_parameter": 1.04, "slope_cm-1_per_GPa": 5.9, "kinetic_energy_and_motion": "O 55%, As 25%, Fe 20%"}, {"frequency_cm-1": 461, "symmetry": "Bg", "allowed_in": "Raman", "gruneisen_parameter": 1.38, "slope_cm-1_per_GPa": 8.1, "kinetic_energy_and_motion": "O 54%, Fe 24%, As 22%; bends AsO₄ groups"}, {"frequency_cm-1": 461, "symmetry": "Bu", "allowed_in": "infrared", "gruneisen_parameter": 1.09, "slope_cm-1_per_GPa": 6.5, "kinetic_energy_and_motion": "O 58%, Fe 27%, As 15%; stretches Fe–O"}, {"frequency_cm-1": 467, "symmetry": "Ag", "allowed_in": "Raman", "gruneisen_parameter": 0.85, "slope_cm-1_per_GPa": 5.1, "kinetic_energy_and_motion": "O 84%; bends AsO₄ groups"}, {"frequency_cm-1": 493, "symmetry": "Ag", "allowed_in": "Raman", "gruneisen_parameter": 1.05, "slope_cm-1_per_GPa": 6.6, "kinetic_energy_and_motion": "O 64%, As 20%, Fe 16%; bends AsO₄ groups"}, {"frequency_cm-1": 495, "symmetry": "Bu", "allowed_in": "infrared", "gruneisen_parameter": 0.93, "slope_cm-1_per_GPa": 5.9, "kinetic_energy_and_motion": "O 86%; bends AsO₄ groups"}, {"frequency_cm-1": 499, "symmetry": "Bg", "allowed_in": "Raman", "gruneisen_parameter": 0.64, "slope_cm-1_per_GPa": 4.1, "kinetic_energy_and_motion": "O 89%; bends AsO₄ groups"}, {"frequency_cm-1": 505, "symmetry": "Bg", "allowed_in": "Raman", "gruneisen_parameter": 0.92, "slope_cm-1_per_GPa": 6.0, "kinetic_energy_and_motion": "O 68%, As 17%, Fe 15%; bends AsO₄ groups"}, {"frequency_cm-1": 535, "symmetry": "Au", "allowed_in": "infrared", "gruneisen_parameter": 0.83, "slope_cm-1_per_GPa": 5.7, "kinetic_energy_and_motion": "O 87%; bends AsO₄ groups"}, {"frequency_cm-1": 711, "symmetry": "Au", "allowed_in": "infrared", "gruneisen_parameter": 0.49, "slope_cm-1_per_GPa": 4.5, "kinetic_energy_and_motion": "O 85%; stretches As–O antisymmetrically"}, {"frequency_cm-1": 718, "symmetry": "Bu", "allowed_in": "infrared", "gruneisen_parameter": 0.51, "slope_cm-1_per_GPa": 4.7, "kinetic_energy_and_motion": "O 86%; stretches As–O antisymmetrically"}, {"frequency_cm-1": 798, "symmetry": "Ag", "allowed_in": "Raman", "gruneisen_parameter": 0.45, "slope_cm-1_per_GPa": 4.6, "kinetic_energy_and_motion": "O 89%; stretches As–O antisymmetrically"}, {"frequency_cm-1": 803, "symmetry": "Bg", "allowed_in": "Raman", "gruneisen_parameter": 0.5, "slope_cm-1_per_GPa": 5.2, "kinetic_energy_and_motion": "O 88%; stretches As–O antisymmetrically"}, {"frequency_cm-1": 827, "symmetry": "Au", "allowed_in": "infrared", "gruneisen_parameter": 0.49, "slope_cm-1_per_GPa": 5.2, "kinetic_energy_and_motion": "O 84%, As 15%; stretches As–O antisymmetrically"}, {"frequency_cm-1": 830, "symmetry": "Ag", "allowed_in": "Raman", "gruneisen_parameter": 0.47, "slope_cm-1_per_GPa": 5.0, "kinetic_energy_and_motion": "O 86%; stretches As–O antisymmetrically"}, {"frequency_cm-1": 835, "symmetry": "Bu", "allowed_in": "infrared", "gruneisen_parameter": 0.59, "slope_cm-1_per_GPa": 6.3, "kinetic_energy_and_motion": "O 85%; stretches As–O antisymmetrically"}, {"frequency_cm-1": 836, "symmetry": "Bg", "allowed_in": "Raman", "gruneisen_parameter": 0.64, "slope_cm-1_per_GPa": 6.8, "kinetic_energy_and_motion": "O 84%, As 15%; stretches As–O antisymmetrically"}, {"frequency_cm-1": 841, "symmetry": "Ag", "allowed_in": "Raman", "gruneisen_parameter": 0.69, "slope_cm-1_per_GPa": 7.5, "kinetic_energy_and_motion": "O 86%; stretches As–O antisymmetrically"}, {"frequency_cm-1": 892, "symmetry": "Bu", "allowed_in": "infrared", "gruneisen_parameter": 0.27, "slope_cm-1_per_GPa": 3.0, "kinetic_energy_and_motion": "O 88%; stretches As–O antisymmetrically"}, {"frequency_cm-1": 902, "symmetry": "Bg", "allowed_in": "Raman", "gruneisen_parameter": 0.36, "slope_cm-1_per_GPa": 4.2, "kinetic_energy_and_motion": "O 95%; stretches As–O"}, {"frequency_cm-1": 904, "symmetry": "Au", "allowed_in": "infrared", "gruneisen_parameter": 0.5, "slope_cm-1_per_GPa": 5.8, "kinetic_energy_and_motion": "O 96%; stretches As–O"}, {"frequency_cm-1": 914, "symmetry": "Ag", "allowed_in": "Raman", "gruneisen_parameter": 0.36, "slope_cm-1_per_GPa": 4.2, "kinetic_energy_and_motion": "O 99%; stretches As–O symmetrically"}, {"frequency_cm-1": 916, "symmetry": "Bu", "allowed_in": "infrared", "gruneisen_parameter": 0.5, "slope_cm-1_per_GPa": 5.9, "kinetic_energy_and_motion": "O 95%; stretches As–O"}, {"frequency_cm-1": 919, "symmetry": "Au", "allowed_in": "infrared", "gruneisen_parameter": 0.41, "slope_cm-1_per_GPa": 4.8, "kinetic_energy_and_motion": "O 85%; stretches As–O antisymmetrically"}, {"frequency_cm-1": 956, "symmetry": "Bg", "allowed_in": "Raman", "gruneisen_parameter": 0.32, "slope_cm-1_per_GPa": 3.9, "kinetic_energy_and_motion": "O 86%; stretches As–O antisymmetrically"}], "bulk_modulus_GPa": 78, "percent_change_of_axes_for_1_percent_of_volume": {"a": 0.29, "b": 0.31, "c": 0.23}}, "structure": {"cell": {"a": 5.04, "b": 8.133, "c": 7.991, "beta": 113.24}, "sites": [["Fe", "4e", 0.0895, 0.0398, 0.3252], ["As", "4e", 0.3491, 0.7022, 0.5744], ["O", "4e", 0.1339, 0.6256, 0.0242], ["O", "4e", 0.2353, 0.5781, 0.3923], ["O", "4e", 0.308, 0.2365, 0.3673], ["O", "4e", 0.3268, 0.6038, 0.7524]], "relaxed_in": "r²SCAN+U (U = 2.5 eV on Fe)", "starting_structure": "a measured one from the Crystallography Open Database"}, "ground_state": {"method": "r²SCAN+U", "program": "dft", "energy_above_hull_meV_per_atom": 0, "magnetic_order": "antiferromagnetic"}, "notes_on_the_results": {"notes": ["A separate calculation of its harmonic spectrum, by frozen waves, found no imaginary mode at its own wavevectors.", "The remaining notes are on the crystal's structure and ground state.", "A non-collinear magnetic order, of which none was calculated, is likely to be lower."]}, "run_times": {"this_property": ["r²SCAN+U relaxation in a fixed cell, 7 runs (24 atoms, 144 k-points, spin-polarised): from 58 s (3 steps) to 2.6 min (5 steps) on 16 vCPUs, summing to 13 min.", "r²SCAN+U finite-difference Γ-point phonons with their ground state, 3 runs (24 atoms, 60 k-points, spin-polarised): 12 to 41 min each on 16 vCPUs, summing to 83 min.", "Together these used 25 vCPU-hours."]}}